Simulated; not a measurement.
{"formula": "Sc6Mg5Ga", "space_group": "Cmmm", "property": "magnetic moments under pressure", "method": {"name": "r²SCAN, from cells of slightly less and more volume with the shape and atoms relaxed, at 0 K", "program": "dft", "known_error": "In our tests of r²SCAN on three strongly magnetic metals, the net moment's fall with pressure was within 12% of the measured one in two of them, but three times too small in YFe₂, and in 29 crystals whose d ln m/d ln V was 1 or more, another meta-GGA found no magnetic order in half, and typically differed by a factor of two in the rest."}, "caution": "The crystal's structure or ground state is in some doubt; see the notes after the results.", "values": {"log_moment_slope_with_log_volume": 3.32, "hydrostatic_bulk_modulus_GPa": 55.8}, "structure": {"cell": {"a": 5.013, "b": 15.08, "c": 7.08}, "sites": [["Sc", "4k", 0, 0, 0.263], ["Sc", "8n", 0, 0.3404, 0.2579], ["Mg", "2b", 0.5, 0, 0], ["Mg", "4i", 0, 0.1688, 0], ["Mg", "4j", 0, 0.1737, 0.5], ["Ga", "2c", 0.5, 0, 0.5]], "relaxed_in": "r²SCAN", "starting_structure": "a calculated one from the Alexandria database"}, "ground_state": {"method": "r²SCAN", "program": "dft", "energy_above_hull_meV_per_atom": 16, "magnetic_order": "ferromagnetic", "kind_of_order_is_decided_in_this_method": false}, "notes_on_the_results": {"notes": ["With 2% less and more volume (steps of 0.02 in ln V), and the shape and atoms relaxed, in the same magnetic order, the pressure changes by +1.16 and −1.07 GPa, which is a bulk modulus of 55.8 GPa. Each 1% of volume changes a by 0.33%, b by 0.33% and c by 0.34%.", "The integral of the spin density's size, which is 0.09 μB per atom, changes by −7.57% when squeezed and by +5.71% when stretched, so d ln m/d ln V is 3.32. The net moment changes by −0.075 and +0.055 μB per formula unit.", "The remaining notes are on the crystal's structure and ground state.", "The magnetic order is undecided, since the lowest states are too close to rank with confidence. DFT often gives a metal weak moments that the real one lacks, so this one's may not be real."]}, "run_times": {"this_property": ["r²SCAN relaxation in a fixed cell, 8 runs (12 atoms, 320 k-points, spin-polarised): from 42 s (2 steps) to 69 s (3 steps) on 16 vCPUs (AMD EPYC), summing to 7.7 min."]}}